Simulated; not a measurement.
{"formula": "CaIrO3", "space_group": "Pnma", "property": "phonon spectrum", "method": {"name": "harmonic phonons by finite displacements in r²SCAN", "program": "The DFT code for the forces and phonopy 4.13 for the interpolation, with our own scripts for the force constants and sums", "known_error": "In our tests on crystals that r²SCAN makes magnetic metals, the highest optical frequency at Γ, without any longitudinal shift, was typically 4% from the measured one and at worst 19% (12 crystals), but it gave a stable ferromagnet (hcp Co) a large imaginary mode in two programs."}, "notes": ["The force constants are from frozen waves at 8 distinct wavevectors, on a superlattice that is at least 10 Å across.", "The electrons are smeared by 0.15 eV, which weakens any anomaly that comes from the Fermi surface.", "The sums over the modes are given whether or not the crystal survives to each temperature, and leave out anharmonicity, thermal expansion, the electrons' part and the spins' part.", "The k-points can move a metal's low modes far: in our tests a denser mesh raised one by half in one metal, and made a large imaginary one real in another.", "The spectrum is that of this magnetic state, and weak moments that the real metal lacks could hide an instability.", "An instability that the Fermi surface causes between the calculated wavevectors could be missed, as could a weak one to a uniform strain.", "The Debye temperature is that of a Debye spectrum with the same mean frequency, and can lie far from the usual one, which rests on the sound waves.", "The dispersion's lines are in the reciprocal axes of the conventional cell, and run from Γ up to the wave that doubles the primitive cell. A point with * is interpolated, which is least sure for the lowest branches, and can make a real mode imaginary.", "Wavevectors q are in the reciprocal axes of the conventional cell.", "The values leave out spin–orbit coupling.", "The remaining notes are on the crystal's structure and ground state.", "A real form can lie above another if it is made at high pressure or temperature. DFT can also misrank two forms, as r²SCAN puts rutile above anatase, and hcp Co above bcc.", "Without a U, r²SCAN can turn an insulating oxide or halide with moments into a metal.", "r²SCAN can give a metal moments that are too large, or that the real one lacks, and can choose the wrong order."], "caution": "Some of these results are doubtful; see the notes after them.", "values": {"has_imaginary_modes": false, "highest_frequency_cm-1": 619, "optical_frequencies_at_gamma_cm-1": [93, 112, 131, 135, 146, 156, 168, 168, 172, 175, 187, 195, 195, 197, 212, 215, 216, 218, 237, 237, 245, 252, 257, 275, 275, 283, 288, 299, 306, 322, 342, 387, 395, 408, 419, 445, 451, 456, 469, 477, 485, 487, 487, 502, 533, 539, 563, 564, 568, 576, 580, 581, 581, 587, 592, 606, 613], "frequencies_at_zone_boundary_cm-1": {"q = (0, 1/2, 0)": [55, 55, 68, 68, 121, 121, 139, 139, 165, 165, 179, 179, 187, 187, 187, 187, 191, 191, 201, 201, 225, 225, 233, 233, 275, 275, 283, 283, 291, 291, 294, 294, 342, 342, 362, 362, 408, 408, 457, 457, 466, 466, 468, 468, 491, 491, 513, 513, 565, 565, 567, 567, 580, 580, 582, 582, 596, 596, 598, 598], "q = (0, 0, 1/2)": [76, 76, 98, 98, 128, 128, 132, 132, 135, 135, 160, 160, 178, 178, 195, 195, 215, 215, 221, 221, 227, 227, 243, 243, 251, 251, 263, 263, 272, 272, 287, 287, 340, 340, 395, 395, 438, 438, 440, 440, 453, 453, 480, 480, 483, 483, 512, 512, 561, 561, 577, 577, 582, 582, 584, 584, 589, 589, 613, 613], "q = (1/2, 0, 0)": [89, 89, 93, 93, 129, 129, 130, 130, 137, 137, 162, 162, 188, 188, 193, 193, 197, 197, 202, 202, 223, 223, 233, 233, 245, 245, 258, 258, 287, 287, 302, 302, 338, 338, 402, 402, 433, 433, 455, 455, 460, 460, 465, 465, 486, 486, 506, 506, 561, 561, 575, 575, 581, 581, 586, 586, 589, 589, 613, 613], "q = (1/2, 0, 1/2)": [94, 94, 101, 101, 131, 131, 138, 138, 142, 142, 147, 147, 151, 151, 175, 175, 184, 184, 190, 190, 196, 196, 238, 238, 248, 248, 283, 283, 311, 311, 321, 321, 347, 347, 400, 400, 404, 404, 423, 423, 476, 476, 486, 486, 496, 496, 519, 519, 561, 561, 564, 564, 574, 574, 584, 584, 590, 590, 613, 613], "q = (1/2, 1/2, 0)": [102, 102, 102, 102, 117, 117, 117, 117, 143, 143, 143, 143, 197, 197, 197, 197, 212, 212, 212, 212, 221, 221, 221, 221, 245, 245, 245, 245, 299, 299, 299, 299, 355, 355, 355, 355, 441, 441, 441, 441, 465, 465, 465, 465, 490, 490, 490, 490, 564, 564, 564, 564, 587, 587, 587, 587, 597, 597, 597, 597], "q = (1/2, 1/2, 1/2)": [105, 105, 105, 105, 128, 128, 128, 128, 132, 132, 132, 132, 169, 169, 169, 169, 185, 185, 185, 185, 227, 227, 227, 227, 266, 266, 266, 266, 327, 327, 327, 327, 349, 349, 349, 349, 421, 421, 421, 421, 478, 478, 478, 478, 505, 505, 505, 505, 565, 565, 565, 565, 583, 583, 583, 583, 599, 599, 599, 599], "q = (0, 1/2, 1/2)": [106, 106, 108, 108, 121, 121, 130, 130, 131, 131, 136, 136, 201, 201, 202, 202, 210, 210, 214, 214, 217, 217, 230, 230, 257, 257, 264, 264, 280, 280, 290, 290, 347, 347, 360, 360, 437, 437, 448, 448, 463, 463, 470, 470, 486, 486, 493, 493, 566, 566, 566, 566, 585, 585, 588, 588, 593, 593, 602, 602]}, "dispersion_cm-1": {"(ζ, 0, 0)": {"ζ = 0": [0, 0, 0, 93, 112, 131, 135, 146, 156, 168, 168, 172, 175, 187, 195, 195, 197, 212, 215, 216, 218, 237, 237, 245, 252, 257, 275, 275, 283, 288, 299, 306, 322, 342, 387, 395, 408, 419, 445, 451, 456, 469, 477, 485, 487, 487, 502, 533, 539, 563, 564, 568, 576, 580, 581, 581, 587, 592, 606, 613], "ζ = 1/4*": [44, 50, 90, 107, 110, 122, 123, 139, 141, 156, 166, 180, 182, 186, 189, 190, 203, 208, 208, 210, 218, 223, 232, 239, 250, 253, 272, 275, 282, 285, 296, 303, 328, 343, 391, 406, 407, 439, 448, 454, 455, 459, 477, 480, 486, 488, 496, 523, 558, 560, 563, 575, 578, 580, 583, 584, 585, 592, 609, 614], "ζ = 1/2": [89, 89, 93, 93, 129, 129, 130, 130, 137, 137, 162, 162, 188, 188, 193, 193, 197, 197, 202, 202, 223, 223, 233, 233, 245, 245, 258, 258, 287, 287, 302, 302, 338, 338, 402, 402, 433, 433, 455, 455, 460, 460, 465, 465, 486, 486, 506, 506, 561, 561, 575, 575, 581, 581, 586, 586, 589, 589, 613, 613]}, "(0, ζ, 0)": {"ζ = 0": [0, 0, 0, 93, 112, 131, 135, 146, 156, 168, 168, 172, 175, 187, 195, 195, 197, 212, 215, 216, 218, 237, 237, 245, 252, 257, 275, 275, 283, 288, 299, 306, 322, 342, 387, 395, 408, 419, 445, 451, 456, 469, 477, 485, 487, 487, 502, 533, 539, 563, 564, 568, 576, 580, 581, 581, 587, 592, 606, 613], "ζ = 1/4*": [27, 34, 66, 81, 99, 130, 149, 151, 156, 164, 171, 174, 176, 179, 190, 195, 199, 209, 210, 211, 212, 228, 235, 243, 264, 267, 280, 281, 281, 285, 302, 313, 316, 346, 372, 392, 399, 416, 450, 454, 458, 467, 478, 481, 482, 496, 499, 527, 555, 564, 564, 567, 573, 579, 581, 587, 588, 594, 605, 608], "ζ = 1/2": [55, 55, 68, 68, 121, 121, 139, 139, 165, 165, 179, 179, 187, 187, 187, 187, 191, 191, 201, 201, 225, 225, 233, 233, 275, 275, 283, 283, 291, 291, 294, 294, 342, 342, 362, 362, 408, 408, 457, 457, 466, 466, 468, 468, 491, 491, 513, 513, 565, 565, 567, 567, 580, 580, 582, 582, 596, 596, 598, 598]}, "(0, 0, ζ)": {"ζ = 0": [0, 0, 0, 93, 112, 131, 135, 146, 156, 168, 168, 172, 175, 187, 195, 195, 197, 212, 215, 216, 218, 237, 237, 245, 252, 257, 275, 275, 283, 288, 299, 306, 322, 342, 387, 395, 408, 419, 445, 451, 456, 469, 477, 485, 487, 487, 502, 533, 539, 563, 564, 568, 576, 580, 581, 581, 587, 592, 606, 613], "ζ = 1/4*": [38, 51, 84, 100, 117, 129, 132, 132, 135, 163, 168, 170, 172, 175, 192, 195, 205, 211, 220, 221, 224, 233, 233, 251, 254, 260, 269, 274, 274, 276, 297, 299, 317, 348, 388, 403, 408, 426, 444, 450, 461, 462, 472, 475, 494, 499, 503, 515, 552, 561, 573, 573, 575, 580, 581, 586, 586, 591, 609, 614], "ζ = 1/2": [76, 76, 98, 98, 128, 128, 132, 132, 135, 135, 160, 160, 178, 178, 195, 195, 215, 215, 221, 221, 227, 227, 243, 243, 251, 251, 263, 263, 272, 272, 287, 287, 340, 340, 395, 395, 438, 438, 440, 440, 453, 453, 480, 480, 483, 483, 512, 512, 561, 561, 577, 577, 582, 582, 584, 584, 589, 589, 613, 613]}}, "density_of_states": {"bin_width_cm-1": 40, "percent_of_modes": [0, 2, 6, 10, 10, 11, 7, 6, 4, 3, 5, 8, 7, 1, 16, 3]}, "mean_frequency_cm-1": 336, "mean_frequency_by_element_cm-1": {"Ca": 225, "Ir": 180, "O": 426}, "debye_temperature_of_the_mean_frequency_K": 645, "widest_gap_cm-1": 6, "branch_groups": [{"branches": 48, "range_cm-1": [0, 533], "kinetic_energy_percent": {"O": 51, "Ca": 25, "Ir": 24}}, {"branches": 12, "range_cm-1": [539, 619], "kinetic_energy_percent": {"O": 96}}], "zero_point_energy_meV_per_atom": 62.6, "vibrational_free_energy_meV_per_atom": {"50 K": 62, "100 K": 61, "200 K": 52, "298 K": 35, "600 K": -53, "1000 K": -225}, "vibrational_entropy_J_per_K_mol_atoms": {"50 K": 1.0, "100 K": 4.6, "200 K": 12.7, "298 K": 19.8, "600 K": 35.1, "1000 K": 47.3}, "isochoric_heat_capacity_J_per_K_mol_atoms": {"50 K": 2.7, "100 K": 8.0, "200 K": 15.7, "298 K": 19.6, "600 K": 23.4, "1000 K": 24.3}, "isochoric_specific_heat_at_298_K_J_per_g_K": 0.35, "mean_on_site_force_constant_N_per_m": {"Ca": 136, "Ir": 505, "O": 192}, "rms_displacement_along_one_axis_at_298_K_Å": {"Ca": 0.079, "Ir": 0.053, "O": 0.081}, "rms_displacement_along_one_axis_at_0_K_Å": {"Ca": 0.047, "Ir": 0.025, "O": 0.055}, "rms_displacement_by_axis_at_298_K_Å": {"Ca": {"a": 0.073, "b": 0.083, "c": 0.081}, "Ir": {"a": 0.052, "b": 0.052, "c": 0.055}, "O": {"a": 0.08, "b": 0.082, "c": 0.079}}}, "measured": ["Measured on CaIrO3 (Cmcm): Debye temperature 433 K (polycrystal, calorimetric, Cp/T against T^2 below 14 K).", "Measured on CaIrO3 (Cmcm): highest zone-centre phonon 712 cm⁻¹ (powder, Raman spectroscopy)."], "structure": {"cell": {"a": 5.632, "b": 7.657, "c": 5.296}, "sites": [["Ca", "4c", 0.0653, 0.25, 0.4798], ["Ir", "4a", 0, 0, 0], ["O", "4c", 0.4593, 0.25, 0.6082], ["O", "8d", 0.1965, 0.5532, 0.69]], "relaxed_in": "r²SCAN", "starting_structure": "a calculated one from the Materials Project"}, "ground_state": {"method": "r²SCAN", "program": "dft", "energy_above_hull_meV_per_atom": 39, "magnetic_order": "ferromagnetic"}, "notes_on_the_results": {"notes": ["The zone's boundary is listed only where a wave doubles the cell. The softest mode there has 69% of its kinetic energy on Ir, 18% on O and 13% on Ca, and moves the atoms mostly along c.", "It's calculated as a metal, without LO–TO splitting, so if the real crystal has a gap, the top of each band of modes may be too low.", "The forces are those of its calculated ferromagnetic order at 0 K.", "The remaining notes are on the crystal's structure and ground state.", "The crystal lies 39 meV per atom above another structure of this formula, a measured one (COD 9010357) in space group Cmcm.", "The moments vanish in a run with spin–orbit coupling, so the magnetic order that is given may exist only without it."]}, "run_times": {"this_property": ["r²SCAN single point, 81 runs (spin-polarised): from 24 s (20 atoms, 512 k-points) to 5.1 min (40 atoms, 256 k-points) on 16 vCPUs (AMD EPYC), summing to 4.4 h.", "phonopy, phonon spectrum and thermal properties from given force constants (20 atoms): 2 s on 4 vCPUs (AMD EPYC).", "phonopy, phonon density of states from given force constants (20 atoms): 2 s on 4 vCPUs (AMD EPYC).", "phonopy, phonon dispersion from given force constants (20 atoms): 2 s on 4 vCPUs (AMD EPYC).", "Together these used 70 vCPU-hours."]}}